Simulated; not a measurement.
{"formula": "HoAu2", "space_group": "I4/mmm", "property": "relaxed structure and ground state", "method": {"name": "PBEsol", "program": "our DFT code", "in_general": "The crystal is relaxed with density functional theory in our DFT code, a plane-wave PAW code, using PBEsol, a GGA functional, with spin. DFT starts from a learned potential's guess (PET-MAD or PET-OMat) where that lies near the starting structure, and from the starting structure too where the guess goes far. A few collinear magnetic orders are tried wherever a moment survives, and the relaxation keeps the starting symmetry unless such an order lowers it. All this is at 0 K, for perfectly ordered crystals, without zero-point energy, spin–orbit coupling, a Hubbard U or long-range dispersion forces.", "caveats": ["Holding 4f in the core can leave false steps in formation energy against La and Lu, which keep it in the valence. We haven't measured them in PBEsol. A frozen 4f shell overstates the lanthanides' contraction. In our r²SCAN tests against measured cells, insulators' volumes were typically 2% too large with Pr or Nd and 1 to 2% too small with Dy to Tm, against 0.5% too large with Y, La or Lu.", "Our PAW files hold the 4f electrons of Ho in the core, as those of a trivalent ion, so its 4f moments and levels are left out unless a method treats that shell by name."]}, "notes": ["Ho is calculated as trivalent, with its 4f electrons held in the core, so their moment and levels are left out. Its PAW file is pslibrary's, regenerated by Quantum ESPRESSO 7.5's atomic code with an added f projector that was set by agreement with VASP.", "Holding 4f in the core can leave false steps in formation energy against La and Lu, which keep it in the valence. We haven't measured them in PBEsol. A frozen 4f shell overstates the lanthanides' contraction. In our r²SCAN tests against measured cells, insulators' volumes were typically 2% too large with Pr or Nd and 1 to 2% too small with Dy to Tm, against 0.5% too large with Y, La or Lu."], "structure": {"cell": {"a": 3.661, "c": 8.891}, "sites": [["Ho", "2a", 0, 0, 0], ["Au", "4e", 0, 0, 0.3343]], "relaxed_in": "PBEsol", "starting_structure": "a measured one from the Crystallography Open Database", "before_relaxation": {"space_group": "I4/mmm", "cell": {"a": 3.677, "c": 8.94}, "sites": [["Ho", "2a", 0, 0, 0], ["Au", "4e", 0, 0, 0.333]]}}, "values": {"volume_Å3_per_atom": 19.86, "density_g_per_cm3": 15.58, "formation_energy_eV_per_atom": -0.896, "band_gap_eV": 0.0, "magnetic_order_without_4f_moments": "none"}, "measured": ["Measured at an unlisted temperature: a = 3.677 Å and c = 8.940 Å (Atoji, The Journal of Chemical Physics, 1972; COD 1510419). The relaxed volume is 1.4% smaller. In the measured cell, the relaxed fractional coordinates put every atom within 0.02 Å of its measured place."], "notes_on_the_results": {"notes": ["Relaxed HoAu₂: space group I4/mmm, 3 atoms in the primitive cell, 19.86 Å³ per atom, 15.58 g/cm³", "Neighbours: Ho has 10 Au (2 at 2.97 and 8 at 2.98 Å) and 4 Ho at 3.66 Å. Au has 5 Au (1 at 2.95 and 4 at 2.99 Å) and 5 Ho (1 at 2.97 and 4 at 2.98 Å).", "Formation energy: −0.896 eV per atom, from hcp Ho (space group P6_3/mmc) and fcc Au (space group Fm-3m).", "Magnetism: no moments. No lower state came from starting with parallel spins. Ho's 4f moment is left out, since its 4f electrons are held in the core.", "Band gap (PBEsol): none, so it is a metal. The density of states at the Fermi level, averaged over about 0.1 eV, is 0.34 per eV per atom."]}, "run_times": {"this_calculation": ["Our DFT code, PBEsol single point, 4 runs (3 atoms): from 1 s (512 k-points, light settings) to 3 s (512 k-points, spin-polarised, light settings) on 4 vCPUs (AMD EPYC), summing to 8 s.", "Our DFT code, PBEsol relaxation, 2 runs (3 atoms): 7 s (600 k-points, 6 steps) and 16 s (3,888 k-points, 4 steps) on 4 vCPUs (AMD EPYC).", "Our DFT code, PBEsol single point with band energies (3 atoms, 864 k-points, bands at 336 k-points): 5 s on 4 vCPUs (AMD EPYC).", "Together these used 2.4 vCPU-minutes."]}}